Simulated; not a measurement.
{"material": "amorphous Zr₈₂Al₁₂La₆ oxide", "family": "amorphous high-κ oxides", "design": {"base": "Zr", "second": "La", "second_percent": 6, "third": "Al", "third_percent": 12, "fourth": null, "fourth_percent": 0, "nitrogen": 0}, "nominal_atomic_percent": {"Al": 4.12, "La": 2.06, "O": 65.64, "Zr": 28.18}, "method": "The learned potential PET-MAD-S 1.6 cooled 6 melts of about 99 atoms (starting temperature 3600 to 4300 K) at 78 to 94 K/ps, with its pressure corrected to DFT's, to 45% of their starting temperature, and then to 300 K in a few ps. r²SCAN+rVV10 then relaxed each glass's atoms and volume at 0 K. Springs kept the hot anions from pairing. So fast a quench leaves more disorder than a real glass has, and the composition may really crystallise or unmix. VASP then calculated the cells in r²SCAN+rVV10 at one k-point, without spin. A cell counts as relaxed if no force is over 0.15 eV/Å. A learned potential proposes how the ions follow a strain or a field, and directions in which it slides are pinned. That can leave one cell's modulus a fifth too high. The moduli are Voigt's averages, an upper bound. Neighbours are counted within 1.32 times the cation's usual distance to its three nearest anions, and their means are over the cations. The mean bond length averages each kind of bond's median. The formation energy is from the elements' crystals and molecules, whose runs had their own cutoff and k-meshes, with no correction. The electrons' responses are plain r²SCAN's. The spectrum is of independent electrons on a finer mesh, with the empty bands raised by HSE06's shift. Tauc's line is fitted where α is 30,000 to 200,000 per cm, and no gap is given where it ends well below the cells' lowest transitions. The index is at 633 nm, from ε∞ in a finite field, with that spectrum's dispersion.", "check_against_measurements": {"summary": "Against measurements on dense films and bulk glasses of oxides and oxynitrides, this method's mean error, and its root-mean-square error in a change, were: density 1% low and 5% (45 cases); Young's modulus 18% low and 21% (29 cases); index 1% high and 3% (34 cases); dielectric constant κ 3% low and 37% (76 cases); Tauc gap 13% low and 23% (31 cases, and 1 with no value). Over amorphous materials of all sorts, they were 1% high and 2% for 50 bond lengths, and 1% high and 13% for 53 coordination numbers. No formation energy or thermal conductivity was compared.", "properties": {"density": {"bar": "met", "least_change_taken_as_resolved": "12%"}, "Young's modulus": {"bar": "missed, with an error in a change of 21% (23% among films), against a bar of 11% and 64% for predicting no change", "least_change_taken_as_resolved": "26%"}, "refractive index": {"bar": "missed, with an error in a change of 4.1% among films, against a bar of 3.5% and 19% for predicting no change", "least_change_taken_as_resolved": "7%"}, "dielectric constant κ": {"bar": "missed, with an error in a change of 37% (45% among films), against a bar of 15% and 90% for predicting no change", "least_change_taken_as_resolved": "57%"}, "Tauc gap": {"bar": "missed, with an error in a change of 23%, against a bar of 9% and 39% for predicting no change", "least_change_taken_as_resolved": "26%"}, "mean bond length": {"bar": "missed, with an error in a change of 2.7% among films, against a bar of 2% and 22% for predicting no change", "least_change_taken_as_resolved": "4%"}, "mean coordination number": {"bar": "missed, with an error in a change of 13% (15% among films), against a bar of 10% and 69% for predicting no change", "least_change_taken_as_resolved": "17%"}}}, "known_limit": "In the comparison with measurements, five of nine films with much La or Zr had a calculated κ of 1.6 to 1.8 times the measured one, though two of LaLuO₃ had a third too little. So a rise in κ that comes from adding either may not be real.", "density_g_per_cm3": {"mean": 5.379, "standard_error": 0.042, "cells": 6}, "youngs_modulus_gpa": {"mean": 139.884, "standard_error": 5.945, "cells": 6}, "refractive_index": {"mean": 2.143, "standard_error": 0.01, "cells": 4}, "static_dielectric_constant": {"mean": 22.204, "standard_error": 0.803, "cells": 4}, "tauc_gap_ev": {"mean": 5.138, "standard_error": 0.033, "cells": 4}, "mean_coordination": {"mean": 6.412, "standard_error": 0.053, "cells": 6}, "mean_bond_length_angstrom": {"mean": 2.136, "standard_error": 0.005, "cells": 6}, "formation_energy_ev_per_atom": {"mean": -3.634, "standard_error": 0.007, "cells": 6}, "reuss_lower_bound_on_youngs_modulus_gpa": 124.489, "neighbours": {"Al": {"O": {"number": 4.625, "median_distance_angstrom": 1.808}}, "La": {"O": {"number": 7.833, "median_distance_angstrom": 2.544}}, "O": {"Al": {"number": 0.285, "median_distance_angstrom": 1.808}, "La": {"number": 0.241, "median_distance_angstrom": 2.544}, "Zr": {"number": 2.828, "median_distance_angstrom": 2.134}}, "Zr": {"O": {"number": 6.565, "median_distance_angstrom": 2.134}}}, "spectrum": {"note": "Near and below the gap it includes the defect states that so fast a quench leaves.", "photon_energy_ev": [4.1, 4.6, 5.1, 5.6, 6.1, 6.6, 7.1, 7.6, 8.1], "epsilon_2": [0.0, 0.0, 0.018, 0.37, 1.433, 3.148, 4.768, 5.53, 5.7]}, "notes_on_the_results": {"remarks": ["HSE06's highest filled and lowest empty levels at Γ, which may be a defect's, lie 5.36, 5.12, 4.97, 5.21 eV apart in the cells. It puts the six levels on each side of the gap 1.14 eV further apart, on average, than r²SCAN does.", "Tauc's line is fitted to the cells' mean r²SCAN spectrum of independent electrons, raised by that much, where α is 30,000 to 200,000 cm⁻¹. α first reaches 10,000 cm⁻¹ at 5.35 eV and 100,000 cm⁻¹ at 5.90 eV.", "The cells' own indices are 2.129, 2.170, 2.126, 2.146, and those cells' mean density is 5.384 g/cm³."]}, "run_times": ["melt and quench on the learned potential PET-MAD-S 1.6 (with VASP's single points, to correct its pressure), 6 runs (99 atoms): 7,143 to 8,344 s each on 4 vCPUs (AMD EPYC).", "r²SCAN+rVV10 relaxation in VASP, 6 runs (99 atoms): 379 to 724 s each on 16 vCPUs (AMD EPYC, Intel Xeon).", "r²SCAN response to a field in VASP, 4 runs (99 atoms): 2,127 to 3,763 s each on 16 vCPUs (AMD EPYC).", "r²SCAN+rVV10 force constants in VASP, 4 runs (99 atoms): 648 to 845 s each on 16 vCPUs (AMD EPYC, Intel Xeon).", "r²SCAN+rVV10 elastic constants in VASP, 6 runs (99 atoms): 832 to 1,613 s each on 16 vCPUs (AMD EPYC, Intel Xeon).", "HSE06 levels in VASP, 4 runs (99 atoms): 295 to 524 s each on 16 vCPUs (AMD EPYC, Intel Xeon).", "r²SCAN optical spectrum in VASP, 4 runs (99 atoms): 562 to 1,600 s each on 16 vCPUs (Intel Xeon)."]}